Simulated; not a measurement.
{"film": "amorphous InGaZnO₄ (cooled at 3 K/ps)", "defect": "none", "method": "Plane-wave PAW DFT in VASP 6.6.1, with the potentials In_d, Ga_d_GW, Zn, O and H, at 450 eV, in a periodic amorphous cell of about 72 metal atoms, made self-consistent at the one k-point (¼, ¼, ¼). Each run begins with a rough one in PBEsol, which in a charged cell gives a BRMIX warning, as it starts from neutral atoms. Every run is a single point at a structure that r²SCAN relaxed in our DFT code, in a cell that a learned potential had quenched. r²SCAN and LAK are meta-GGAs, and HSE06 is a screened hybrid. A shift is a core electron's binding energy, as XPS sees it, less its element's mean in the perfect cell. An initial-state shift has no hole, and is that of the depth of r²SCAN's 1s level, for the metals too. A shift with the hole comes from the cost in total energy of taking an electron from one atom's O 1s, In 3d, Ga 2p or Zn 2p shell and out of the cell, while the valence electrons relax, without spin, and the atoms and the other core electrons are held. That cost less the 1s level's depth is set against its mean over eight O, or two atoms of that metal, drawn at random from the perfect cell, and the difference is added to the initial-state shift. So a cell's drawn atoms of one element have the same mean shift in every method, and the methods' agreement on the metals is partly by construction. The crystals were relaxed in r²SCAN in VASP, and then run likewise. In, Ga and Zn count as bonded to O within 2.65, 2.35 and 2.5 Å, and to H within 2.45, 2.2 and 2.25, and H to O within 1.3.", "film's_making": "The film is modelled by 8 cubic, periodic and stoichiometric cells of 168 atoms, with no surface and no hydrogen of their own. A learned potential cooled each from a melt, at 3 K/ps from 1,900 to 700 K, at no pressure. r²SCAN relaxed the cells to zero pressure, though a cube keeps a shear stress of about 1 GPa, and aged them: it put a vacancy (neutral, and +2) or a proton at each O, or a hydride beside each metal atom, relaxed, undid that and relaxed again, and kept any form that was over 0.04 eV lower with no O–O or metal–metal bond. A wider search can still find lower ones. A sputtered or ALD film isn't made so, and its structure may differ.", "known_errors": "An initial-state shift can have the wrong sign beside a defect: in our first 450 or so defects, r²SCAN's hole added 0.4 to 1.0 eV at a hydroxyl, and took 0.3 to 1.0 eV from a metal with trapped electrons, 0.2 ± 0.1 from a hydride's metal and 0.1 ± 0.2 from an O beside a vacancy. Beside a charged defect that was alone, with no free carriers, the shifts would be roughly 0.2 eV higher for each positive charge and lower for each negative one, which can be 100% of them, and that isn't added. The few drawn atoms leave the zero of the shifts with a hole unsure by about 0.04 eV, or 8% of a shift of 0.5 eV. In five defects' cells, a cutoff of 600 eV or four k-points moved r²SCAN's shifts by at most 0.01 eV, or 2% of their mean size. Between gases, such shifts were within about 5% of those of PySCF with all electrons, though each metal had only two or three gases. No larger cell was tried, and no second code has repeated a film.", "lab_check": "Against hydroxyls' measured O 1s shifts in eight crystalline hydroxides and oxyhydroxides, r²SCAN's were 14% (0.16 eV) off on average, mostly too small, which passes our bar of 25%. LAK's and HSE06's were 12% off. In amorphous InGaZnO₄, ZnGa₂O₄ and ZnAl₂O₄, seven separations of O 1s from a metal's line, less the same in that metal's own oxide, were 92% (0.23 eV) off in r²SCAN, which misses that bar, though the sources themselves scatter by 0.1 to 0.3 eV. The shifts of metal–metal bonds in GaSe and InSe had the right sign and were 33% too small, but are too few for a test. No shift at a vacancy or a hydride was checked.", "summary_of": "XPS shifts", "density_g/cm³": 5.88, "cells": 8, "the Ga 2p shift of an atom drawn at random, with the hole, in eV": {"values": 16, "mean": {"r²SCAN": -0.07, "LAK": -0.07, "HSE06": -0.07}, "standard_deviation": {"r²SCAN": 0.25, "LAK": 0.25, "HSE06": 0.26}, "least": {"r²SCAN": -0.54, "LAK": -0.54, "HSE06": -0.57}, "most": {"r²SCAN": 0.39, "LAK": 0.41, "HSE06": 0.4}, "mean_by_the_atom's_neighbours,_or_for_a_hydroxyl's_H_by_its_O's": {"4 O (13 values)": {"r²SCAN": -0.11, "LAK": -0.11, "HSE06": -0.11}, "5 O (3 values)": {"r²SCAN": 0.1, "LAK": 0.11, "HSE06": 0.1}}}, "the In 3d shift of an atom drawn at random, with the hole, in eV": {"values": 16, "mean": {"r²SCAN": -0.08, "LAK": -0.08, "HSE06": -0.08}, "standard_deviation": {"r²SCAN": 0.28, "LAK": 0.28, "HSE06": 0.29}, "least": {"r²SCAN": -0.62, "LAK": -0.64, "HSE06": -0.63}, "most": {"r²SCAN": 0.37, "LAK": 0.37, "HSE06": 0.39}, "mean_by_the_atom's_neighbours,_or_for_a_hydroxyl's_H_by_its_O's": {"5 O (8 values)": {"r²SCAN": 0.06, "LAK": 0.06, "HSE06": 0.07}, "6 O (8 values)": {"r²SCAN": -0.21, "LAK": -0.21, "HSE06": -0.22}}}, "the O 1s shift of an atom drawn at random, with the hole, in eV": {"values": 64, "mean": {"r²SCAN": 0.01, "LAK": 0.01, "HSE06": 0.01}, "standard_deviation": {"r²SCAN": 0.42, "LAK": 0.43, "HSE06": 0.43}, "least": {"r²SCAN": -0.83, "LAK": -0.85, "HSE06": -0.84}, "most": {"r²SCAN": 0.97, "LAK": 0.99, "HSE06": 0.99}, "mean_by_the_atom's_neighbours,_or_for_a_hydroxyl's_H_by_its_O's": {"Ga2Zn (8 values)": {"r²SCAN": 0.26, "LAK": 0.27, "HSE06": 0.27}, "GaZn2 (3 values)": {"r²SCAN": -0.31, "LAK": -0.33, "HSE06": -0.33}, "GaZn3 (3 values)": {"r²SCAN": 0.14, "LAK": 0.12, "HSE06": 0.11}, "In2Ga (5 values)": {"r²SCAN": -0.3, "LAK": -0.29, "HSE06": -0.29}, "In2GaZn (5 values)": {"r²SCAN": -0.12, "LAK": -0.12, "HSE06": -0.12}, "In2Zn2 (3 values)": {"r²SCAN": -0.41, "LAK": -0.43, "HSE06": -0.42}, "In3Ga (3 values)": {"r²SCAN": 0.1, "LAK": 0.12, "HSE06": 0.11}, "In3Zn (3 values)": {"r²SCAN": -0.2, "LAK": -0.21, "HSE06": -0.19}, "InGa2 (7 values)": {"r²SCAN": 0.18, "LAK": 0.19, "HSE06": 0.19}, "InGaZn (8 values)": {"r²SCAN": -0.15, "LAK": -0.15, "HSE06": -0.16}, "InGaZn2 (4 values)": {"r²SCAN": 0.3, "LAK": 0.3, "HSE06": 0.3}, "InZn3 (3 values)": {"r²SCAN": -0.09, "LAK": -0.11, "HSE06": -0.1}}}, "the Zn 2p shift of an atom drawn at random, with the hole, in eV": {"values": 16, "mean": {"r²SCAN": 0.02, "LAK": 0.02, "HSE06": 0.02}, "standard_deviation": {"r²SCAN": 0.3, "LAK": 0.3, "HSE06": 0.31}, "least": {"r²SCAN": -0.59, "LAK": -0.61, "HSE06": -0.6}, "most": {"r²SCAN": 0.38, "LAK": 0.39, "HSE06": 0.39}, "mean_by_the_atom's_neighbours,_or_for_a_hydroxyl's_H_by_its_O's": {"4 O (12 values)": {"r²SCAN": 0.08, "LAK": 0.08, "HSE06": 0.08}, "5 O (4 values)": {"r²SCAN": -0.14, "LAK": -0.13, "HSE06": -0.15}}}, "the binding energy of O 1s less Ga 2p's, less the same in crystalline β-Ga₂O₃, in eV": {"values": 8, "mean": {"r²SCAN": -0.25, "LAK": -0.23, "HSE06": -0.25}, "standard_deviation": {"r²SCAN": 0.04, "LAK": 0.05, "HSE06": 0.04}, "least": {"r²SCAN": -0.3, "LAK": -0.29, "HSE06": -0.29}, "most": {"r²SCAN": -0.17, "LAK": -0.13, "HSE06": -0.18}}, "the binding energy of O 1s less In 3d's, less the same in crystalline In₂O₃, in eV": {"values": 8, "mean": {"r²SCAN": 0.14, "LAK": 0.14, "HSE06": 0.11}, "standard_deviation": {"r²SCAN": 0.06, "LAK": 0.07, "HSE06": 0.07}, "least": {"r²SCAN": 0.0, "LAK": -0.01, "HSE06": -0.03}, "most": {"r²SCAN": 0.2, "LAK": 0.2, "HSE06": 0.18}}, "the binding energy of O 1s less Zn 2p's, less the same in crystalline ZnO, in eV": {"values": 8, "mean": {"r²SCAN": -0.33, "LAK": -0.32, "HSE06": -0.29}, "standard_deviation": {"r²SCAN": 0.09, "LAK": 0.1, "HSE06": 0.1}, "least": {"r²SCAN": -0.45, "LAK": -0.45, "HSE06": -0.41}, "most": {"r²SCAN": -0.17, "LAK": -0.13, "HSE06": -0.11}}}